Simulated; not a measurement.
{"formula": "MgCu5", "space_group": "Cmmm", "property": "Bader charges", "method": {"name": "r²SCAN, with Bader's analysis of the density", "program": "our DFT code", "known_error": "In our tests on over 100 crystals, our DFT code's and VASP's mean charges of an element differed by 0.01 e in the median, and by about 0.3 e at most, in perchlorates, where our DFT code's match a calculation with all the electrons."}, "notes": ["Sites are numbered by element in the order of the structure's list, and are given only where an element's atoms differ by 0.05 e or more.", "A Bader charge is not an oxidation state: in a salt it's usually smaller, and in an alloy it also counts how the atoms share the space.", "Our own script averages the atoms' charges, and gives any maximum of the density on a bond between two like atoms of a non-metal or metalloid to those atoms.", "Electrons between the atoms, as in an electride, count as an atom's unless the density has a maximum there."], "values": {"mean_charges_e": {"Mg": 1.58, "Cu": -0.32}, "charges_of_unlike_sites_e": {"Cu1": -0.54, "Cu2": -0.27, "Cu3": -0.26}, "mean_basin_volumes_Å3": {"Mg": 5.1, "Cu": 13.9}}, "structure": {"cell": {"a": 3.682, "b": 10.939, "c": 3.697}, "sites": [["Mg", "2a", 0, 0, 0], ["Cu", "2c", 0.5, 0, 0.5], ["Cu", "4i", 0, 0.3286, 0], ["Cu", "4j", 0, 0.1722, 0.5]], "relaxed_in": "r²SCAN", "starting_structure": "a calculated one from the Alexandria database"}, "ground_state": {"method": "r²SCAN", "program": "our DFT code", "energy_above_hull_meV_per_atom": 48, "magnetic_order": "none"}, "run_times": {"this_property": ["Our DFT code, r²SCAN single point with Bader charges (6 atoms, 1,200 k-points): 21 s on 4 vCPUs (AMD EPYC)."]}}